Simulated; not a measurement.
{"material": "amorphous SiO₂/largely crystalline HfO₂ with an oxide layer of 50% Ta and 50% Y, at 3.6×10¹⁴ cations/cm²", "family": "thinner and thicker dipole layers between amorphous silica and largely crystalline hafnia", "design": {"dopant": "Y", "codopant": "Ta", "share": 50, "cations": 4}, "added_cations_1e14_per_cm2": {"Ta": 1.81, "Y": 1.81}, "method": "Learned potentials made this structure. NEP89 quenched the two films, and PET-MAD relaxed them, and then, with every mass set to 25 u, melted the middle of the stack at 5000 K, held it at 3200 K for 4.5 ps, cooled it to 1400 K in 9 ps and then to 100 K, and relaxed it. r²SCAN at 500 eV (PAW, Γ point, dipole correction) then relaxed it for up to 12 steps, towards 0.12 eV/Å. Atoms tagged 0 stayed where the potentials put them, and those tagged 2 moved as one body. The undoped stacks' and crystalline oxides' values were calculated beforehand in the DFT code, with the same PAW files. A threshold shift is the vacuum step of a blank, which is the same stack with a layer of HfO₂, less this stack's. The blank's layer has as many cations as this one. What HSE06 adds to the blank is taken from a blank with eight. No cell was tested for whether bonds still join the silica to the hafnia.", "check_against_measurements": "At this dose the method failed its check. With La, Al and Y, mean shifts from the blank were 0.165 V off, where predicting no shift gives 0.166, though the three came out in the measured order. From the stack with no layer, which wasn't the check's zero, they were 0.05 V off. The measured values were interpolated or scaled from other doses, and the other elements and quantities are unchecked at this one. Measured with Ta alone, in other stacks: about +0.1 V from a cap of unknown dose (Sato et al., VLSI Symposium 2008). Measured with Y alone, in other stacks: −0.14 V for 0.1 nm of its oxide, and −0.22 V for 0.7 nm (Zheng et al., IEEE Transactions on Electron Devices, 2022).", "limits": "There is no silicon channel, gate metal or fixed charge, and the layer was put at the interface by hand. The potentials have no explicit long-range electrostatics. PET-MAD's energies favour large dipoles more than r²SCAN's do, so it probably exaggerates differences between layers. The slab's free faces can set its gap. The melt's height is fixed by an assumed volume for each oxide, which the added thickness mostly repeats.", "note": "This is one small glass. Its step scatters from glass to glass by 0.6 to 1.2 V, depending on the layer, so only the mean of many is a prediction. A state's shares are as the DFT code divides it among the atoms, and another division would give other shares.", "zero_of_the_shifts": "The blank only adds HfO₂ to HfO₂, which should shift nothing, yet its vacuum step lies 0.21 ± 0.05 V from that of the stack with no layer, for an unknown cause. So the zero of these shifts is unsure by about that much, and those from the blank were mostly more negative than the measured ones. This layer's mean shift is negative from the blank and positive from the stack with no layer, so the calculation doesn't show which way it moves a threshold.", "threshold_shift_of_all_cells_V": {"mean": -0.13, "standard_error": 0.082, "cells": 127, "mean_from_the_stack_with_no_layer": 0.084}, "r2SCAN": {"vacuum_step_hafnia_less_silica_eV": 0.456, "slab_gap_eV": 3.401, "highest_filled_state_shares": {"O": 0.95, "Si": 0.0, "Hf": 0.05, "Y": 0.0, "Ta": 0.0}, "lowest_empty_state_shares": {"O": 0.65, "Si": 0.31, "Hf": 0.01, "Y": 0.02, "Ta": 0.01}, "threshold_shift_V": -1.455, "largest_force_left_eV_per_angstrom": 0.062, "dopants": {"Ta": {"effective_coordination_number": 4.82, "oxygen_bond_angstrom": 1.924, "share_of_its_oxygens_on_Si": 0.22, "share_of_its_oxygens_on_Hf": 0.56}, "Y": {"effective_coordination_number": 4.35, "oxygen_bond_angstrom": 2.209, "share_of_its_oxygens_on_Si": 0.38, "share_of_its_oxygens_on_Hf": 0.5}}, "Si_O_Si_bridges": 46, "oxygens_on_one_Si": 4, "O_O_bonds": 0}, "structure_from_the_learned_potentials": {"cell_angstrom": [10.5, 10.5, 28.0], "elements": "O O Si O O O O Si Si O O Si O O O Si O O Si Si Si O O Si O O O Si O O Si Si O O O O O Si Si O O O Si Si O O Si O O Si O O O O O O O O O Si O Si Si O O O O Si Si O O Si O Hf O Hf O Hf Hf O O Hf Hf O O O O Hf O O O O O O O Hf O Hf O Hf O Hf O O Hf O O Hf O O O Hf O Hf O O O O O Hf O O O Hf O O O O Hf Hf O Hf Hf Hf O O O Hf O O O O O Hf Y O Ta O Ta O O O O O O Y", "tags": "011101000101001110010010000011001100010010101110111010100001101011110111112211121121222211222112111112122111222222221111121112121221121222211222111111111111", "positions_angstrom": [[2.293, 9.936, 7.167], [7.772, 0.702, 10.235], [4.642, 6.747, 12.176], [2.827, 4.897, 10.968], [10.026, 10.475, 7.372], [9.146, 2.5, 11.957], [7.614, 9.796, 6.064], [3.198, 8.731, 6.573], [0.568, 2.601, 8.64], [4.632, 2.625, 12.009], [9.346, 1.275, 5.276], [3.965, 1.552, 10.944], [1.461, 1.271, 8.648], [9.196, 4.045, 5.407], [5.245, 5.305, 12.687], [6.083, 5.959, 9.8], [7.574, 7.524, 13.072], [6.15, 9.936, 8.219], [1.002, 10.329, 8.067], [8.549, 3.751, 12.886], [3.392, 6.002, 7.449], [3.493, 7.612, 7.726], [8.693, 5.234, 12.192], [0.441, 7.893, 5.773], [5.853, 1.203, 6.258], [0.282, 7.858, 7.414], [1.754, 5.787, 7.516], [6.083, 5.442, 6.715], [7.375, 6.666, 10.462], [5.094, 0.462, 10.499], [0.398, 6.431, 8.225], [9.341, 2.633, 6.196], [6.007, 4.405, 10.406], [3.522, 2.56, 9.769], [2.081, 8.043, 5.501], [0.166, 2.857, 7.098], [4.703, 9.292, 6.091], [2.939, 4.046, 9.597], [6.062, 10.117, 6.603], [10.09, 9.16, 5.191], [1.93, 4.12, 13.351], [6.029, 2.026, 8.718], [2.178, 5.34, 12.406], [9.2, 10.286, 5.967], [1.146, 9.489, 9.449], [1.373, 3.85, 9.218], [1.286, 10.218, 10.895], [9.614, 5.577, 7.629], [10.37, 0.458, 11.136], [5.689, 3.908, 11.961], [9.702, 2.364, 9.464], [6.267, 6.156, 8.158], [3.13, 6.635, 12.832], [4.55, 5.86, 6.248], [2.588, 0.649, 11.344], [10.116, 6.56, 5.261], [7.469, 5.895, 5.941], [5.995, 3.833, 6.718], [8.076, 2.392, 7.176], [6.321, 0.593, 9.421], [5.135, 8.153, 12.755], [9.087, 5.544, 6.052], [9.16, 1.479, 10.695], [3.85, 4.76, 8.419], [1.324, 8.745, 11.711], [9.43, 7.767, 11.413], [4.816, 6.735, 10.53], [0.452, 7.396, 11.196], [6.465, 2.39, 7.201], [6.954, 3.409, 12.827], [0.661, 6.698, 9.768], [8.222, 6.747, 11.839], [4.246, 7.361, 17.636], [8.044, 0.659, 18.633], [4.599, 0.418, 20.799], [8.091, 1.68, 22.378], [2.891, 9.316, 15.3], [0.952, 5.559, 18.587], [2.959, 3.163, 16.906], [6.337, 2.831, 22.807], [2.794, 4.823, 19.079], [6.159, 8.415, 17.582], [9.837, 4.266, 21.276], [9.891, 1.781, 18.546], [4.599, 5.668, 20.794], [9.844, 0.389, 22.752], [1.088, 0.423, 20.795], [4.593, 6.927, 22.375], [2.443, 1.935, 18.262], [6.304, 6.936, 18.949], [9.847, 8.081, 22.805], [8.095, 8.396, 20.992], [4.596, 8.395, 20.987], [6.522, 1.871, 19.016], [1.376, 7.239, 17.424], [4.592, 1.68, 22.378], [6.327, 4.496, 19.135], [4.662, 5.704, 18.718], [8.667, 10.006, 16.889], [6.323, 3.09, 17.549], [4.629, 9.862, 17.064], [1.089, 1.68, 22.377], [8.087, 7.5, 17.325], [1.088, 3.147, 20.985], [1.09, 6.931, 22.372], [2.59, 9.622, 19.131], [0.971, 9.904, 17.121], [9.558, 3.159, 17.098], [6.348, 0.39, 22.75], [4.591, 3.142, 20.983], [2.841, 5.638, 22.737], [9.844, 9.518, 21.279], [8.087, 5.673, 20.795], [2.84, 4.261, 21.273], [8.089, 3.146, 20.987], [1.083, 5.671, 20.792], [4.862, 2.086, 16.499], [9.889, 6.88, 18.934], [6.724, 9.639, 19.002], [9.95, 8.387, 17.573], [0.546, 0.035, 13.884], [2.841, 8.078, 22.803], [4.583, 4.432, 17.171], [2.818, 8.783, 17.354], [9.797, 4.392, 18.993], [6.342, 5.638, 22.751], [7.978, 4.505, 17.139], [6.341, 8.08, 22.809], [4.17, 0.504, 15.484], [6.347, 9.513, 21.281], [8.099, 0.422, 20.796], [1.076, 0.59, 18.744], [8.073, 5.9, 18.653], [6.34, 4.265, 21.278], [9.4, 3.619, 14.224], [9.839, 2.832, 22.805], [2.841, 0.389, 22.746], [8.093, 6.928, 22.379], [2.84, 2.83, 22.803], [10.193, 1.64, 15.756], [9.834, 9.707, 19.165], [1.094, 8.398, 20.981], [9.838, 5.639, 22.747], [2.844, 9.514, 21.278], [1.439, 8.532, 14.034], [8.12, 10.156, 14.046], [6.522, 8.989, 13.87], [7.879, 1.978, 16.906], [9.58, 10.352, 15.213], [5.388, 0.042, 14.016], [6.278, 8.318, 15.498], [2.613, 1.946, 15.294], [10.199, 8.5, 15.349], [1.038, 4.131, 16.958], [0.825, 6.29, 12.311], [0.808, 2.362, 14.006]]}, "structure_after_r2SCAN": {"cell_angstrom": [10.5, 10.5, 28.0], "elements": "O O Si O O O O Si Si O O Si O O O Si O O Si Si Si O O Si O O O Si O O Si Si O O O O O Si Si O O O Si Si O O Si O O Si O O O O O O O O O Si O Si Si O O O O Si Si O O Si O Hf O Hf O Hf Hf O O Hf Hf O O O O Hf O O O O O O O Hf O Hf O Hf O Hf O O Hf O O Hf O O O Hf O Hf O O O O O Hf O O O Hf O O O O Hf Hf O Hf Hf Hf O O O Hf O O O O O Hf Y O Ta O Ta O O O O O O Y", "tags": "011101000101001110010010000011001100010010101110111010100001101011110111112211121121222211222112111112122111222222221111121112121221121222211222111111111111", "positions_angstrom": [[2.293, 9.936, 7.167], [7.775, 0.668, 10.204], [4.604, 6.611, 12.19], [2.855, 4.808, 10.959], [10.026, 10.475, 7.372], [9.154, 2.403, 11.948], [7.614, 9.796, 6.064], [3.198, 8.731, 6.573], [0.568, 2.601, 8.64], [4.601, 2.556, 11.976], [9.346, 1.275, 5.276], [3.936, 1.49, 10.918], [1.461, 1.271, 8.648], [9.196, 4.045, 5.407], [5.276, 5.197, 12.675], [6.09, 5.885, 9.806], [7.468, 7.348, 13.053], [6.15, 9.936, 8.219], [1.002, 10.329, 8.067], [8.539, 3.617, 12.903], [3.392, 6.002, 7.449], [3.493, 7.612, 7.726], [8.695, 5.101, 12.214], [0.441, 7.893, 5.773], [5.853, 1.203, 6.258], [0.282, 7.858, 7.414], [1.754, 5.787, 7.516], [6.083, 5.442, 6.715], [7.418, 6.54, 10.442], [5.084, 0.423, 10.468], [0.398, 6.431, 8.225], [9.341, 2.633, 6.196], [5.998, 4.319, 10.375], [3.517, 2.497, 9.722], [2.081, 8.043, 5.501], [0.166, 2.857, 7.098], [4.703, 9.292, 6.091], [2.955, 3.994, 9.578], [6.062, 10.117, 6.603], [10.09, 9.16, 5.191], [1.82, 3.87, 13.233], [6.029, 2.026, 8.718], [2.146, 5.152, 12.397], [9.2, 10.286, 5.967], [1.141, 9.458, 9.42], [1.385, 3.845, 9.195], [1.275, 10.123, 10.898], [9.614, 5.577, 7.629], [10.361, 0.372, 11.116], [5.69, 3.809, 11.935], [9.713, 2.33, 9.466], [6.267, 6.156, 8.158], [3.112, 6.414, 12.875], [4.55, 5.86, 6.248], [2.575, 0.568, 11.312], [10.116, 6.56, 5.261], [7.469, 5.895, 5.941], [5.995, 3.833, 6.718], [8.076, 2.392, 7.176], [6.319, 0.586, 9.419], [5.032, 8.037, 12.755], [9.087, 5.544, 6.052], [9.172, 1.416, 10.681], [3.85, 4.76, 8.419], [1.316, 8.636, 11.676], [9.419, 7.645, 11.495], [4.825, 6.646, 10.539], [0.431, 7.287, 11.218], [6.465, 2.39, 7.201], [6.945, 3.268, 12.782], [0.63, 6.656, 9.765], [8.201, 6.606, 11.864], [4.088, 6.908, 17.644], [7.899, 0.2, 18.671], [4.447, -0.097, 20.811], [7.939, 1.165, 22.39], [2.738, 8.953, 15.319], [0.802, 5.115, 18.61], [2.823, 2.788, 17.038], [6.185, 2.316, 22.819], [2.652, 4.303, 19.029], [5.993, 7.967, 17.584], [9.685, 3.751, 21.288], [9.744, 1.307, 18.598], [4.446, 5.153, 20.806], [9.692, -0.125, 22.764], [0.935, -0.091, 20.807], [4.441, 6.413, 22.388], [2.259, 1.468, 18.294], [6.152, 6.485, 18.958], [9.694, 7.566, 22.817], [7.942, 7.881, 21.004], [4.443, 7.88, 20.999], [6.399, 1.421, 19.063], [1.223, 6.794, 17.436], [4.439, 1.165, 22.39], [6.175, 4.039, 19.156], [4.524, 5.255, 18.737], [8.542, 9.594, 16.899], [6.189, 2.638, 17.597], [4.467, 9.412, 17.091], [0.936, 1.166, 22.389], [7.932, 7.058, 17.331], [0.936, 2.633, 20.998], [0.938, 6.416, 22.384], [2.415, 9.121, 19.132], [0.805, 9.49, 17.101], [9.416, 2.738, 17.2], [6.195, -0.125, 22.762], [4.438, 2.627, 20.996], [2.688, 5.123, 22.75], [9.691, 9.003, 21.291], [7.934, 5.159, 20.807], [2.687, 3.746, 21.285], [7.936, 2.632, 21.0], [0.93, 5.156, 20.804], [4.664, 1.629, 16.683], [9.735, 6.417, 18.925], [6.578, 9.169, 18.992], [9.793, 7.93, 17.558], [0.446, -0.233, 13.906], [2.689, 7.563, 22.816], [4.481, 4.032, 17.16], [2.668, 8.329, 17.356], [9.664, 3.93, 19.028], [6.189, 5.124, 22.763], [7.848, 4.077, 17.178], [6.189, 7.565, 22.821], [3.982, 0.142, 15.574], [6.194, 8.999, 21.293], [7.947, -0.092, 20.809], [0.917, 0.109, 18.775], [7.917, 5.461, 18.681], [6.187, 3.75, 21.29], [9.355, 3.433, 14.247], [9.686, 2.317, 22.817], [2.689, -0.126, 22.758], [7.94, 6.413, 22.392], [2.688, 2.315, 22.815], [10.068, 1.318, 15.783], [9.693, 9.206, 19.167], [0.941, 7.883, 20.994], [9.685, 5.125, 22.76], [2.692, 8.999, 21.29], [1.3, 8.26, 14.024], [8.029, 9.924, 14.099], [6.426, 8.789, 13.927], [7.745, 1.545, 16.941], [9.491, 10.025, 15.278], [5.269, -0.185, 14.14], [6.196, 7.991, 15.496], [2.486, 1.662, 15.34], [10.072, 8.15, 15.305], [0.877, 3.721, 16.972], [0.822, 6.149, 12.288], [0.711, 2.12, 14.09]]}, "run_times": ["melt and quench of 2 cells with the learned potential PET-MAD, 64 runs (156 atoms): 2,221 to 5,518 s each on 4 vCPUs (AMD EPYC, Intel Xeon).", "r²SCAN relaxation, 127 runs (156 atoms): 96 to 543 s each on 16 vCPUs (AMD EPYC, Intel Xeon).", "HSE06 single point, 4 runs (156 atoms): 345 to 803 s each on 16 vCPUs (AMD EPYC, Intel Xeon)."]}